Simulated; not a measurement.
{"series": "Binding of L, with a charge of −1, to give Fe(III) with 6 × L, at a net charge of −3", "what_changes": "the ligand L", "about": "These values are gathered from the members' own records, and the series may have further members that aren't given here. A pair of members is compared in the methods that have both. The methods disagree on it if two put it in opposite orders, each by more than any stated margin, and it's otherwise too close to tell if one is within that margin. Signs are counted likewise. A percentage is null where the mean size is within the margin. Agreement between methods doesn't show that they're right.", "quantities": [{"quantity": "log₁₀ K of binding, with 12 outer waters", "methods_and_checks": ["Single points in def2-TZVPD and SMD water, with any CCSD(T) in a local approximation (DLPNO) and near its basis limit, on B3LYP-D4's structures and vibrations of the lowest forms that a learned potential proposed, at 25 °C. Any CCSD(T) has ωB97M-V's outer waters. All methods share their arrangements, which scatter by about 6 kJ/mol a solute, so small differences between members may be chance. Against 553 binding constants that were measured, or follow from measured constants, ωB97M-V's values with 12 outer waters were 2.5 powers of ten off on average (50% of their mean size), with a mean error of +1.8. The other methods' average misses were: PBE0-D3(BJ) 3.3, r²SCAN-D4 2.9, CCSD(T) 2.5 (on 131). Between like-charged cases that differ only in the ion or the ligand, the 2741 changes were off by 67% of their measured mean size, and 92% of the 1754 of a power of ten or more had the right sign. Within one oxidation state, the 2708 changes were off by 67% of their measured mean size, and 92% of the 1736 of a power of ten or more had the right sign. The check of ωB97M-V, whose marks were 2 powers of ten, 50% and 85%, was missed."], "members": [{"member": "chloride, as Cl⁻", "note": "[FeCl₅(H₂O)]²⁻ + Cl⁻ ⇌ [FeCl₆]³⁻ + H₂O.", "ωB97M-V": -6.0, "PBE0-D3(BJ)": -5.2, "r²SCAN-D4": -6.5}, {"member": "cyanide, as CN⁻", "note": "[Fe(CN)₅(H₂O)]²⁻ + CN⁻ ⇌ [Fe(CN)₆]³⁻ + H₂O. Its record lists a doubt.", "ωB97M-V": 6.8, "PBE0-D3(BJ)": 9.0, "r²SCAN-D4": 7.2}, {"member": "fluoride, as F⁻", "note": "[FeF₅(H₂O)]²⁻ + F⁻ ⇌ [FeF₆]³⁻ + H₂O.", "ωB97M-V": -1.7, "PBE0-D3(BJ)": -2.6, "r²SCAN-D4": -2.5}], "agreement": {"margin": 0.5, "all methods": {"on_each_member's_sign": {"agree": 3, "disagree": 0}, "on_each_pair's_order": {"agree": 3, "disagree": 0}}, "PBE0-D3(BJ) against ωB97M-V": {"on_each_member's_sign": {"agree": 3, "disagree": 0}, "on_each_pair's_order": {"agree": 3, "disagree": 0}, "mean_difference": 0.7, "mean_absolute_difference_as_percent_of_the_mean_size": 26.9, "mean_absolute_difference_in_changes_between_members_as_percent_of_their_mean_size": 24.2}, "r²SCAN-D4 against ωB97M-V": {"on_each_member's_sign": {"agree": 3, "disagree": 0}, "on_each_pair's_order": {"agree": 3, "disagree": 0}, "mean_difference": -0.3, "mean_absolute_difference_as_percent_of_the_mean_size": 11.7, "mean_absolute_difference_in_changes_between_members_as_percent_of_their_mean_size": 9.4}}}, {"quantity": "log₁₀ K of binding, with no outer waters", "methods_and_checks": ["Single points in def2-TZVPD and SMD water, with any CCSD(T) in a local approximation (DLPNO) and near its basis limit, on B3LYP-D4's structures and vibrations of the lowest forms that a learned potential proposed, at 25 °C. Each species' form was chosen by ωB97M-V, allowing for outer waters, and so needn't be its lowest without them, or in another method. Against 553 binding constants that were measured, or follow from measured constants, ωB97M-V's values with no outer waters were 9.3 powers of ten off on average (185% of their mean size), with a mean error of +9.3. The other methods' average misses were: PBE0-D3(BJ) 10.0, r²SCAN-D4 10.1, LC-ωPBE-D3(BJ) 10.4, CCSD(T) 9.1 (on 188). Between like-charged cases that differ only in the ion or the ligand, the 2741 changes were off by 121% of their measured mean size, and 93% of the 1754 of a power of ten or more had the right sign. Within one oxidation state, the 2708 changes were off by 120% of their measured mean size, and 93% of the 1736 of a power of ten or more had the right sign. The check of ωB97M-V, whose marks were 2 powers of ten, 50% and 85%, was missed."], "members": [{"member": "chloride, as Cl⁻", "note": "[FeCl₅(H₂O)]²⁻ + Cl⁻ ⇌ [FeCl₆]³⁻ + H₂O.", "ωB97M-V": -4.5, "PBE0-D3(BJ)": -4.8, "r²SCAN-D4": -5.3, "LC-ωPBE-D3(BJ)": -4.9}, {"member": "cyanide, as CN⁻", "note": "[Fe(CN)₅(H₂O)]²⁻ + CN⁻ ⇌ [Fe(CN)₆]³⁻ + H₂O. Its record lists a doubt.", "ωB97M-V": 11.7, "PBE0-D3(BJ)": 14.3, "r²SCAN-D4": 14.3, "LC-ωPBE-D3(BJ)": 14.9}, {"member": "fluoride, as F⁻", "note": "[FeF₅(H₂O)]²⁻ + F⁻ ⇌ [FeF₆]³⁻ + H₂O.", "ωB97M-V": 5.4, "PBE0-D3(BJ)": 4.9, "r²SCAN-D4": 5.4, "LC-ωPBE-D3(BJ)": 4.6}], "agreement": {"margin": 0.5, "all methods": {"on_each_member's_sign": {"agree": 3, "disagree": 0}, "on_each_pair's_order": {"agree": 3, "disagree": 0}}, "PBE0-D3(BJ) against ωB97M-V": {"on_each_member's_sign": {"agree": 3, "disagree": 0}, "on_each_pair's_order": {"agree": 3, "disagree": 0}, "mean_difference": 0.6, "mean_absolute_difference_as_percent_of_the_mean_size": 15.7, "mean_absolute_difference_in_changes_between_members_as_percent_of_their_mean_size": 19.1}, "r²SCAN-D4 against ωB97M-V": {"on_each_member's_sign": {"agree": 3, "disagree": 0}, "on_each_pair's_order": {"agree": 3, "disagree": 0}, "mean_difference": 0.6, "mean_absolute_difference_as_percent_of_the_mean_size": 15.7, "mean_absolute_difference_in_changes_between_members_as_percent_of_their_mean_size": 21.0}, "LC-ωPBE-D3(BJ) against ωB97M-V": {"on_each_member's_sign": {"agree": 3, "disagree": 0}, "on_each_pair's_order": {"agree": 3, "disagree": 0}, "mean_difference": 0.667, "mean_absolute_difference_as_percent_of_the_mean_size": 20.4, "mean_absolute_difference_in_changes_between_members_as_percent_of_their_mean_size": 24.7}}}, {"quantity": "the product's shortest bond from the centre to that ligand, in Å", "methods_and_checks": ["B3LYP-D4 in C-PCM water, with no outer waters. Each species' form was chosen by ωB97M-V, allowing for outer waters, and so needn't be its lowest without them, or in another method."], "members": [{"member": "chloride, as Cl⁻", "note": "In [FeCl₆]³⁻.", "B3LYP-D4": 2.458}, {"member": "cyanide, as CN⁻", "note": "In [Fe(CN)₆]³⁻.", "B3LYP-D4": 1.96}, {"member": "fluoride, as F⁻", "note": "In [FeF₆]³⁻.", "B3LYP-D4": 1.98}]}]}